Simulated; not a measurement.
{"formula": "Ti4V2Si3C3", "space_group": "C2/c", "property": "electric field gradients and quadrupole couplings", "method": {"name": "r²SCAN", "program": "dft", "known_error": "In our tests on 74 crystals, 83 quadrupole couplings of various elements lay typically 10% from the measured ones, and within 25% four times in five, though small ones can be far off."}, "notes": ["The gradients are for atoms at rest. Vzz is the tensor's principal value of largest size. A coupling is the size of eQVzz/h, for the isotope's tabulated quadrupole moment Q (Stone, IAEA, INDC(NDS)-0833, 2021). A site's number counts its element's sites in the structure's order."], "caution": "Some of these results are doubtful; see the notes after them.", "values": {"sites": {"Ti1": {"Vzz_1e21_V_per_m2": 0.71, "asymmetry": 0.81, "isotope": "49Ti", "quadrupole_coupling_size_MHz": 4.21, "highest_NQR_line_MHz": 0.84}, "Ti2": {"Vzz_1e21_V_per_m2": 0.66, "asymmetry": 0.77, "isotope": "49Ti", "quadrupole_coupling_size_MHz": 3.91, "highest_NQR_line_MHz": 0.785}, "V": {"Vzz_1e21_V_per_m2": 0.53, "asymmetry": 0.18, "Vzz_axis": "at 20° to its shortest bond (to C)", "isotope": "51V", "quadrupole_coupling_size_MHz": 0.672, "highest_NQR_line_MHz": 0.143}, "Si1": {"Vzz_1e21_V_per_m2": -7.04, "asymmetry": 0.07}, "Si2": {"Vzz_1e21_V_per_m2": -7.2, "asymmetry": 0.08}, "C1": {"Vzz_1e21_V_per_m2": -0.3, "asymmetry": 0.73}, "C2": {"Vzz_1e21_V_per_m2": 0.23, "asymmetry": 0.8}}}, "structure": {"cell": {"a": 8.99, "b": 5.192, "c": 12.924, "beta": 103.46}, "sites": [["Ti", "8f", 0.1155, 0.0813, 0.0962], ["Ti", "8f", 0.2168, 0.0844, 0.4038], ["V", "8f", 0.0562, 0.4152, 0.9147], ["Si", "4e", 0, 0.8762, 0.25], ["Si", "8f", 0.1461, 0.4384, 0.2496], ["C", "4c", 0.25, 0.25, 0], ["C", "8f", 0.0825, 0.2525, 0.5]], "relaxed_in": "r²SCAN", "starting_structure": "a calculated one from the Open Quantum Materials Database"}, "ground_state": {"method": "r²SCAN", "program": "dft", "energy_above_hull_meV_per_atom": 45, "magnetic_order": "none"}, "notes_on_the_results": {"notes": ["By Löwdin's projections, V's d orbitals hold 3.93 electrons, and dxy + dx²−y² − (dxz + dyz)/2 − dz² is +0.06, with z along the axis of Vzz. These counts move charge from anions to cations, so they compare only between sites with like neighbours, and to about 0.03 electron. A positive imbalance makes Vzz more positive, but uneven p orbitals, which aren't counted, often outweigh it.", "At Ti1, Ti2, Si1, Si2, C1 and C2, a coarser mesh of k-points may change the gradient by up to a quarter, or by 0.04 × 10²¹ V/m² where it is small.", "Where the asymmetry is near 1, Vzz's sign and axis say little."]}, "run_times": {"this_property": ["r²SCAN single point with electric field gradients, 2 runs (24 atoms): 14 s (300 k-points) and 73 s (720 k-points) on 16 vCPUs.", "r²SCAN single point (24 atoms, 300 k-points): 41 s on 16 vCPUs (Intel Xeon).", "Together these used 34 vCPU-minutes."]}}